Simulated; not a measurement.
{"what": "the Si 2p XPS line, atom by atom", "series": ["the Si 2p line in this stack, by the atom's bonds and depth, with typical atoms of the commonest and the most unlike bondings", "the core lines of amorphous SiO₂ between electrodes, by the electrode", "the Si 2p line of Si in each bonding at an interface, from that of the amorphous SiO₂ there, by the stack"], "stack": "amorphous SiO₂ between Mo(110) electrodes with 1.8 more O per nm²", "model": "The clean cell has 210 atoms and an area of 112 Å², with sides of 10.3 and 10.9 Å. It repeats the electrode and the oxide with no vacuum, so it's a shorted capacitor with two interfaces, whose outer planes of metal are 19.5 Å apart. The electrode is 5 atomic planes of bcc Mo(110). It has r²SCAN's lattice. The oxide has 2 O atoms beyond its formula for each interface. The learned potential PET-MAD melted the oxide and cooled it over 19 ps to its bulk's density, with springs that kept the electrode whole, the silica fully bonded and the layers from mixing. r²SCAN took the lowest of 2 such stacks, tried 14 local disturbances on it (none of the last round lowered it by over 0.06 eV), and relaxed its atoms and period. It is one model, and a real interface has many structures. A barrier comes from a straight line through the oxide's inner potentials, extended towards the metal, though in a glass they can bend. ", "method": "XPS binding energies by ΔSCF in VASP 6.6.1, with plane waves to 420 eV and PAW potentials, in the meta-GGA r²SCAN, the meta-GGA LAK and the GGA PBEsol, each self-consistent. A binding energy is the total energy with one core electron taken from one atom, less the ground state's, with the atoms held. The valence electrons relax about the hole. The hole is spherical and has no spin, and the other core electrons are frozen, so there are no multiplets, spin–orbit splittings, satellites or widths. The structures were relaxed beforehand in our DFT code's r²SCAN. The runs have the one k-point (¼, ¼, 0), 0.2 eV of Gaussian smearing and no spin. The electron goes to the Fermi level, so the cell stays neutral. The hole's periodic images are removed by this study's own model of a Gaussian charge between grounded plates, with the oxide's calculated optical permittivity. The metal's electrons screen the hole, partly on its own atom, whose gain is counted in the bands within about 1 eV of the Fermi level. Holes are made only in the metal and within about 5.5 Å of it, since in so small a cell a further one and its images can pull the oxide's conduction band down to the Fermi level. The PAW files are Mo_sv, O and Si_GW. Where mixing didn't settle, a run went on by direct minimisation, and any error from FEXCP is that first try's.", "known_errors": "Against measurements, this study's HSE06 values (r²SCAN's at metals) were off on average by 0.32 eV (28.4%) in 55 shifts of atoms at interfaces or defects (with the right sign in 50 of the 51 of 0.3 eV or more), 0.33 eV (12.1%) in 16 shifts between layers (with the right sign in 16 of the 16 of 0.3 eV or more) and 0.42 eV (42% of a typical shift of 1 eV) in 38 lines counted from another element's or from a metal's Fermi level. Our marks are 25% with nine right signs in ten for each of the first two groups, and 0.5 eV for the third. By those, the first misses. Without GeO₂'s values, whose miss led us to change Ge's PAW file, the first group was 0.29 eV (26.6%) off, and the first misses. 49 more measured values have no calculated one. A measured peak's assignment to a bonding is itself often inferred, and some were measured on another shell, as Ga's and Ge's 3d. Of the shifts in the first two groups, Si's 36 were 0.20 eV (10.8%) off. As a test of the frozen core, HSE06's shifts between gas molecules were set against all-electron ΔSCF in PySCF: Si 2p was, on average over 5 shifts, 0.26 eV (12%) too large. The oxide's binding energies include this model's interface dipole, and are probably too high: against 18 measurements, such stacks' barriers for electrons in our DFT code's HSE06 were 0.8 eV off on average (25%) with oxidised interfaces and 1.3 eV (42%) with stoichiometric ones, mostly too low. In r²SCAN, in two stacks on Ru, a 4 × 4 mesh of k-points lowered the metal's line by 0.12 to 0.13 eV, which can be most of a metal atom's shift, and six of the oxide's by up to 0.06 eV (6% of a shift of 1 eV). In four stacks, twice the area moved eight of the oxide's lines by −0.07 to +0.12 eV. It raised most those whose hole draws part of an electron into the oxide, as happens where the barrier is low. ", "conventions": "A shift is positive where the binding energy is higher, and counts from a layer's mean line in the clean stack: Si 2p from that of the amorphous SiO₂. A mean line is that of the layer's regular inner atoms, with their mean initial state and the mean screening of up to three of them. In the oxide they are those 3 to 5.5 Å from the metal, which screens them more than it would a thick film, and so unevenly that this zero is uncertain by a few tenths of an eV. A shift's initial-state part is that of the core's Kohn–Sham level in the ground state, and its final-state part is the rest, which comes from how the hole is screened. Each binding energy is calculated as a difference from the same line in a gas, and put on an absolute scale by the measured Si 2p at 107.3 eV in SiH₄ (as given in Ozaki, arXiv:1607.05544, 2016). A shift uses no measured value. Bader charges are our DFT code's, in r²SCAN, without the hole. Atoms keep their numbers in the clean stack. A depth counts from the plane that divides two layers, which an interface's own atoms can lie on either side of.", "mean_lines": [{"line": "Si 2p", "layer": "amorphous SiO₂", "inner_atoms": 18, "of_which_a_hole_counts_in_the_mean": 3, "shift_eV": "the zero", "standard_deviation_of_their_initial_state_shifts_in_PBEsol_eV": 0.18, "part of the line that is screening by the other layers, in the continuum model, eV": -0.5}], "atoms_with_a_hole": [{"atom": "Si176", "place": "2.0 Å into the amorphous SiO₂ from the electrode's outer plane at interface 1", "bonds_angstrom": {"O87": 1.64, "O208": 1.65, "Mo66": 2.552, "Mo70": 2.595, "Mo69": 2.733, "Mo67": 2.981}, "bader_charge": 1.41, "Si 2p shift, eV": {"r²SCAN": -3.08, "LAK": -3.22, "PBEsol": -2.74}, "parts_of_PBEsol's_shift_eV": {"initial_state": -0.88, "final_state": -1.86}, "Si 2p binding energy from the Fermi level, eV": {"r²SCAN": 100.61, "LAK": 100.65, "PBEsol": 100.69}, "its_gain_of_electrons_with_the_hole_in_r²SCAN": 0.07}, {"atom": "Si161", "place": "2.1 Å into the amorphous SiO₂ from the electrode's outer plane at interface 1", "bonds_angstrom": {"O183": 1.663, "O190": 1.663, "O110": 1.669, "Mo72": 2.62}, "bader_charge": 2.21, "Si 2p shift, eV": {"r²SCAN": -2.12, "LAK": -2.22, "PBEsol": -1.9}, "parts_of_PBEsol's_shift_eV": {"initial_state": -0.5, "final_state": -1.4}, "Si 2p binding energy from the Fermi level, eV": {"r²SCAN": 101.57, "LAK": 101.65, "PBEsol": 101.54}, "its_gain_of_electrons_with_the_hole_in_r²SCAN": 0.03}, {"atom": "Si150", "place": "4.5 Å into the amorphous SiO₂ from the electrode's outer plane at interface 1", "bonds_angstrom": {"O152": 1.613, "O88": 1.617, "O106": 1.662, "O191": 1.68}, "bader_charge": 3.33, "Si 2p shift, eV": {"r²SCAN": 0.05, "LAK": 0.06, "PBEsol": 0.02}, "parts_of_PBEsol's_shift_eV": {"initial_state": 0.2, "final_state": -0.18}, "Si 2p binding energy from the Fermi level, eV": {"r²SCAN": 103.75, "LAK": 103.92, "PBEsol": 103.45}, "its_gain_of_electrons_with_the_hole_in_r²SCAN": 0.03}, {"atom": "Si144", "place": "5.3 Å into the amorphous SiO₂ from the electrode's outer plane at interface 1", "bonds_angstrom": {"O118": 1.609, "O192": 1.621, "O120": 1.623, "O201": 1.624}, "bader_charge": 3.36, "Si 2p shift, eV": {"r²SCAN": -0.05, "LAK": -0.07, "PBEsol": -0.02}, "parts_of_PBEsol's_shift_eV": {"initial_state": -0.18, "final_state": 0.16}, "Si 2p binding energy from the Fermi level, eV": {"r²SCAN": 103.64, "LAK": 103.8, "PBEsol": 103.41}, "its_gain_of_electrons_with_the_hole_in_r²SCAN": 0.0}, {"atom": "Si82", "place": "5.2 Å into the amorphous SiO₂ from the electrode's outer plane at interface 2", "bonds_angstrom": {"O199": 1.598, "O200": 1.601, "O204": 1.61, "O168": 1.618}, "bader_charge": 3.37, "Si 2p shift, eV": {"r²SCAN": -0.01, "LAK": -0.01, "PBEsol": -0.01}, "parts_of_PBEsol's_shift_eV": {"initial_state": -0.04, "final_state": 0.03}, "Si 2p binding energy from the Fermi level, eV": {"r²SCAN": 103.68, "LAK": 103.86, "PBEsol": 103.42}, "its_gain_of_electrons_with_the_hole_in_r²SCAN": 0.0}, {"atom": "Si137", "place": "2.3 Å into the amorphous SiO₂ from the electrode's outer plane at interface 2", "bonds_angstrom": {"O195": 1.714, "O210": 1.723, "Mo14": 2.63}, "bader_charge": 2.06, "parts_of_PBEsol's_shift_eV": {"initial_state": -0.08, "final_state": -1.39}, "Si 2p binding energy from the Fermi level, eV": {"r²SCAN": 102.03, "LAK": 102.14, "PBEsol": 101.96}, "its_gain_of_electrons_with_the_hole_in_r²SCAN": 0.05}, {"atom": "Si138", "place": "2.0 Å into the amorphous SiO₂ from the electrode's outer plane at interface 2", "bonds_angstrom": {"O111": 1.658, "O112": 1.731, "Mo13": 2.377, "Mo9": 2.938, "Mo12": 2.967}, "bader_charge": 1.34, "Si 2p shift, eV": {"r²SCAN": -2.83, "LAK": -2.97, "PBEsol": -2.48}, "parts_of_PBEsol's_shift_eV": {"initial_state": -0.5, "final_state": -1.98}, "Si 2p binding energy from the Fermi level, eV": {"r²SCAN": 100.87, "LAK": 100.89, "PBEsol": 100.95}, "its_gain_of_electrons_with_the_hole_in_r²SCAN": 0.06}], "agreement_of_the_functionals_on_those_shifts": {"margin": 0.1, "all methods": {"on_each_atom's_sign": {"agree": 4, "disagree": 0, "too_close_to_tell": 3}, "on_each_pair's_order": {"agree": 18, "disagree": 0, "too_close_to_tell": 3}}, "LAK against r²SCAN": {"on_each_atom's_sign": {"agree": 4, "disagree": 0, "too_close_to_tell": 3}, "on_each_pair's_order": {"agree": 18, "disagree": 0, "too_close_to_tell": 3}, "mean_difference": -0.0657, "mean_absolute_difference_as_percent_of_the_mean_size": 4.9, "mean_absolute_difference_in_changes_between_atoms_as_percent_of_their_mean_size": 4.7}, "PBEsol against r²SCAN": {"on_each_atom's_sign": {"agree": 4, "disagree": 0, "too_close_to_tell": 3}, "on_each_pair's_order": {"agree": 18, "disagree": 0, "too_close_to_tell": 3}, "mean_difference": 0.157, "mean_absolute_difference_as_percent_of_the_mean_size": 11.8, "mean_absolute_difference_in_changes_between_atoms_as_percent_of_their_mean_size": 11.8}}, "PBEsol's initial-state shifts of all the Si atoms, with no hole": [{"layer": "amorphous SiO₂", "bonded_to": "four Mo and two O", "atoms": 1, "mean_eV": -0.88}, {"layer": "amorphous SiO₂", "bonded_to": "three Mo and two O", "atoms": 1, "mean_eV": -0.5}, {"layer": "amorphous SiO₂", "bonded_to": "three O and one Mo", "atoms": 2, "mean_eV": -0.29, "range_eV": [-0.5, -0.08]}, {"layer": "amorphous SiO₂", "bonded_to": "four O", "atoms": 38, "mean_eV": 0.03, "range_eV": [-0.33, 0.52]}], "median minutes for one hole on 32 CPUs, with each functional starting from the last one's orbitals": {"PBEsol": 7.1, "r²SCAN": 4.3, "LAK": 4.8}, "run_times": ["single points of the ground state in VASP, in PBEsol, then r²SCAN, then LAK (210 atoms): 1,301 s on 32 vCPUs (AMD EPYC).", "single points with a core hole in VASP, in PBEsol, then r²SCAN, then LAK, 7 runs (210 atoms): 772 to 1,485 s each on 32 vCPUs (AMD EPYC, Intel Xeon)."]}